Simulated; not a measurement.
{"formula": "TbCo2In", "space_group": "Pmma", "property": "electric field gradients and quadrupole couplings", "method": {"name": "r²SCAN", "program": "our DFT code", "known_error": "In our tests on 74 crystals, none a known magnet or with a U, 83 quadrupole couplings lay typically 10% from the measured ones, but small ones can be far off, and in four salts with nearly degenerate d orbitals Fe's Mössbauer splittings were mostly 1.6 to 3 times too large."}, "notes": ["The gradients are for atoms at rest. Vzz is the tensor's principal value of largest size. A coupling is the size of eQVzz/h, for the isotope's tabulated quadrupole moment Q (Stone, IAEA, INDC(NDS)-0833, 2021). A site's number counts its element's sites in the structure's order.", "Spin–orbit coupling is left out, which can move the gradients at and beside In. In our tests it moved some heavy elements' by next to nothing, and Bi's in Bi₂Se₃ by over half.", "The gradients are those of the magnetic state, whose order, uneven filling of the orbitals or slight distortion can give a site a gradient or an asymmetry that the structure's symmetry forbids. Where it makes a site's atoms differ, the largest is given. An NQR line leaves out the hyperfine field of that order, which would split it.", "In our tests on five metals of lanthanides with 4f in the core, each relaxed in both codes, our DFT code's and VASP's gradients at atoms other than the lanthanide and Pt differed by up to a quarter, and small ones and their asymmetries by more.", "Any hyperfine field from the 4f moments of Tb is left out.", "The remaining notes are on the crystal's structure and ground state.", "Tb is calculated as trivalent, with its 4f electrons held in the core, so their moment and levels are left out. Its PAW file is pslibrary's, regenerated with an added f projector that was set by agreement with VASP.", "r²SCAN puts the magnetic metals Cr, Fe and Co too low in energy beside many of their compounds, so one that has been made can seem unstable, most of all where that element is among its competing phases.", "r²SCAN can give a metal moments that are too large, or that the real one lacks, and can choose the wrong order."], "caution": "Some of these results are doubtful; see the notes after them.", "structure": {"cell": {"a": 4.987, "b": 3.993, "c": 7.292}, "sites": [["Tb", "2e", 0.25, 0, 0.2904], ["Co", "2b", 0, 0.5, 0], ["Co", "2e", 0.25, 0, 0.918], ["In", "2f", 0.25, 0.5, 0.6493]], "relaxed_in": "r²SCAN", "starting_structure": "a calculated one from the Materials Project"}, "values": {"sites": {"Tb": {"Vzz_1e21_V_per_m2": null}, "Co1": {"Vzz_1e21_V_per_m2": 5.9, "asymmetry": 0.48, "isotope": "59Co", "quadrupole_coupling_size_MHz": 59.9, "highest_NQR_line_MHz": 12.5}, "Co2": {"Vzz_1e21_V_per_m2": -1.6, "asymmetry": 0.93, "isotope": "59Co", "quadrupole_coupling_size_MHz": 16.2, "highest_NQR_line_MHz": 3.16}, "In": {"Vzz_1e21_V_per_m2": 4.8, "asymmetry": 0.18, "Vzz_axis": "along a", "isotope": "115In", "quadrupole_coupling_size_MHz": 89.6, "highest_NQR_line_MHz": 14.9}}}, "ground_state": {"method": "r²SCAN", "program": "our DFT code", "energy_above_hull_meV_per_atom": 16, "magnetic_order_without_4f_moments": "antiferromagnetic", "kind_of_order_is_decided_in_this_method": false}, "notes_on_the_results": {"notes": ["In 10²¹ V/m², Vzz comes out as +8.41 (asymmetry 0.67) at Tb. That isn't given as a value, since the 4f electrons are frozen as a round shell, which leaves out their own gradient.", "By Löwdin's projections, In's p orbital along the axis of Vzz holds 0.78 electrons, and the two across it 0.86 each on average. These counts move charge from anions to cations, so they compare only between sites with like neighbours, and to about 0.03 electron. In our tests an imbalance of under 0.2 electron followed the gradient poorly.", "At Co1 and Co2, a coarser mesh of k-points may change the gradient by up to a quarter, or by 0.04 × 10²¹ V/m² where it is small.", "Where the asymmetry is near 1, Vzz's sign and axis say little.", "The remaining notes are on the crystal's structure and ground state.", "The magnetic order is undecided, since the lowest states are too close to rank with confidence."]}, "run_times": {"this_property": ["Our DFT code, r²SCAN single point with electric field gradients, 2 runs (16 atoms, spin-polarised): 37 s (330 k-points) and 62 s (648 k-points) on 16 vCPUs (AMD EPYC).", "Our DFT code, r²SCAN single point (16 atoms, 288 k-points, spin-polarised): 54 s on 16 vCPUs (AMD EPYC).", "Together these used 41 vCPU-minutes."]}}